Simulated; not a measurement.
{"formula": "Cs2VTe2S", "space_group": "C2/m", "property": "relaxed structure and formation energy", "method": {"name": "r²SCAN+rVV10", "program": "dft"}, "notes": ["A learned potential took the relaxation's first steps, and DFT finished it. No distortion of lower symmetry was looked for, except any that an order of spins or orbitals brings, so the crystal may be unstable against one.", "The values with spin–orbit coupling rest on a further run, with no atom moved. All the others leave it out.", "The hull is built from a list of measured and predicted phases of these elements, in the same method. Most of those were relaxed by a learned potential and then loosely by DFT, which in a few left the potential's cell as it was.", "In our tests the cohesive energies of 22 transition metals missed by 0.4 eV per atom on average, and a compound carries its elements' errors in proportion.", "A label such as Cs1 counts that element's sites, in the structure's order.", "The formation energy is relative to bcc Cs, bcc V, trigonal Te and orthorhombic S₈.", "Our list of phases has no other structure of this formula, so none was compared.", "Without spin–orbit coupling, a narrow gap in r²SCAN+rVV10 of a compound of Sb, Te, Hg or Tl can be too wide as well as too narrow."], "values": {"formation_energy_eV_per_atom": -1.113, "energy_above_hull_meV_per_atom": 68, "cohesive_energy_eV_per_atom": 3.54, "band_gap_eV": 0.85, "gap_is_direct": false, "least_direct_gap_eV": 0.98, "density_g_per_cm3": 4.16, "volume_Å3_per_atom": 40.2, "magnetic_order": "none", "list_of_orders": [{"order": "spins opposed in all of the V–V pairs at 2.88 Å, none at 7.04 Å and none at 8.01 Å (0.5 μB on V)", "energy_meV_per_magnetic_atom": -33}, {"order": "spins opposed in all of the V–V pairs at 2.88 Å, none at 7.04 Å and all at 8.01 Å (0.5 μB on V)", "energy_meV_per_magnetic_atom": -33}, {"order": "spins opposed in all of the V–V pairs at 2.88 Å, half at 7.04 Å and half at 8.01 Å (0.5 μB on V)", "energy_meV_per_magnetic_atom": -33}, {"order": "spins opposed in all of the V–V pairs at 2.88 Å, all at 7.04 Å and all at 8.01 Å (0.5 μB on V)", "energy_meV_per_magnetic_atom": -33}, {"order": "parallel spins (1.0 μB on V)", "energy_meV_per_magnetic_atom": 0}], "formation_energy_with_spin_orbit_eV_per_atom": -1.111, "band_gap_with_spin_orbit_eV": 0.84, "least_direct_gap_with_spin_orbit_eV": 0.97, "dimensions_of_bonding": 3, "is_polar": false, "nearest_neighbours_Å": {"V–S": 2.23, "V–Te": 2.5, "Cs–S": 3.63}, "neighbours": {"Cs1": "2 S at 3.63 Å and 5 Te at 3.76 to 3.84 Å", "Cs2": "2 S at 3.81 Å and 5 Te at 3.85 to 3.94 Å", "V": "2 S at 2.23 Å (106° apart), 2 Te at 2.50 Å and 1 V at 2.67 Å [VS₂Te₂ tetrahedron]", "Te1": "1 V at 2.50 Å and 5 Cs at 3.76 to 3.87 Å", "Te2": "1 V at 2.50 Å and 5 Cs at 3.83 to 3.94 Å", "S": "2 V at 2.23 Å (74° apart) and 4 Cs (2 at 3.63 and 2 at 3.81 Å)"}, "lowest_mixture_of_other_formulas": [{"formula": "Cs2Te2", "space_group": "Pbam", "share_of_atoms": 0.667, "formation_energy_eV_per_atom": -1.103, "structure_is_from": "the Materials Project"}, {"formula": "VS", "space_group": "P6_3/mmc", "share_of_atoms": 0.333, "formation_energy_eV_per_atom": -1.338, "structure_is_from": "the Materials Project"}], "energy_above_that_mixture_meV_per_atom": 68}, "structure": {"cell": {"a": 14.934, "b": 7.61, "c": 10.794, "beta": 128.14}, "sites": [["Cs", "4i", 0.0808, 0, 0.3335], ["Cs", "4i", 0.2687, 0, 0.168], ["V", "4i", 0.4066, 0, 0.8494], ["Te", "4i", 0.2077, 0, 0.7631], ["Te", "4i", 0.4078, 0, 0.6189], ["S", "4g", 0, 0.2663, 0]], "relaxed_in": "r²SCAN+rVV10", "before_relaxation": {"source": "a calculated one from the Open Quantum Materials Database", "space_group": "C2/m", "cell": {"a": 15.603, "b": 7.779, "c": 11.059, "beta": 128.79}, "sites": [["Cs", "4i", 0.0778, 0, 0.336], ["Cs", "4i", 0.2948, 0, 0.1879], ["V", "4i", 0.4055, 0, 0.8535], ["Te", "4i", 0.2151, 0, 0.7763], ["Te", "4i", 0.3954, 0, 0.6175], ["S", "4g", 0, 0.2713, 0]]}}, "notes_on_the_results": {"notes": ["Through its 2 Te and 2 S, V shares an edge with 1 V. That count leaves out Cs.", "This is the lowest state found from 11 collinear starts. The list's distances and energies, per V, are from rougher runs with fewer k-points, on the structure relaxed from parallel spins. With the two compared states relaxed and with the full k-points, this state lies 79 meV per V below parallel spins. The list leaves out further states, from −33 up.", "The band gap is indirect, from the zone-boundary point k = (0.5, 0.5, −0.5) to Γ. The least direct gap lies at a point near k = (0, 0.38, 0). Here k is in the reciprocal axes of the conventional cell."], "on_the_method": {"known_error": "On compounds with a large volume per atom in our tests, it missed measured formation enthalpies by 0.06 eV per atom and volumes by 1.7% on average. Its competing phases and elements may have used any of our builds. Put on one zero, their energies agreed within 0.13 meV per atom in nine of ten, but about one magnetic run in fifty ended in another state."}}, "run_times": {"relaxation_and_ground_state": ["The learned potential PET-OMat, first guess at the structure, which DFT may not use (12 atoms): 15 s on 4 vCPUs (AMD EPYC).", "r²SCAN+rVV10 single point, 3 runs (12 atoms): from 11 s (36 k-points) to 26 s (18 k-points, spin-polarised) on 4 vCPUs, summing to 50 s.", "r²SCAN+rVV10 single point, 15 runs (spin-polarised): from 4 s (12 atoms, 30 k-points, light settings) to 18 s (24 atoms, 18 k-points, light settings) on 16 vCPUs, summing to 2.1 min.", "r²SCAN+rVV10 relaxation, 6 runs (12 atoms): from 6 s (96 k-points, 2 steps) to 83 s (45 k-points, spin-polarised, 8 steps) on 16 vCPUs, summing to 3.1 min.", "r²SCAN+rVV10 single point with band energies, 2 runs (12 atoms, 48 k-points): 16 s (bands at 36 k-points) and 18 s (bands at 107 k-points) on 16 vCPUs (Intel Xeon).", "r²SCAN+rVV10+SOC single point with band energies (12 atoms, 36 k-points, bands at 13 k-points): 34 s on 16 vCPUs (Intel Xeon).", "Together these used 1.8 vCPU-hours."]}}